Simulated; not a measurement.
{"formula": "K2TaCl6", "space_group": "Fm-3m", "property": "magnetic ordering temperature, exchange couplings and magnons", "method": {"name": "r²SCAN+rVV10 fit to collinear orders' energies, with a classical Monte Carlo", "program": "The DFT code and UppASD 6.0.2", "known_error": "On insulators in our tests, it came within a quarter of the measured ordering temperature for 8 of 17, and was mostly too high."}, "notes": ["The couplings are from the energies of collinear orders, with the relaxed crystal held. 8 runs were made, in cells of up to 36 atoms. The k-meshes have 18 to 49 points. The order's distortion, which is averaged out of the structure, is left out of these runs too. It lowers the calculated order, so the model can understate that order's stability and its ordering temperature.", "The Curie–Weiss temperature is much rougher than an ordering temperature, and can have the wrong sign where couplings compete.", "With the same couplings, quantum spins S would have mean-field and Curie–Weiss temperatures (S + 1)/S times as large as these classical ones.", "The values leave out spin–orbit coupling.", "The remaining notes are on the crystal's structure and ground state.", "A real form can lie above another if it is made at high pressure or temperature. DFT can also misrank two forms, as r²SCAN puts rutile above anatase, and hcp Co above bcc.", "Without a U, the gap in r²SCAN+rVV10 of a compound with moments on an open d shell can be several times too narrow.", "The magnetic orders were compared without spin–orbit coupling, which is strong on Ta, and can change which is lowest.", "r²SCAN+rVV10 can choose the wrong magnetic order, or give one to a crystal that really has none."], "caution": "Some of these results are doubtful; see the notes after them.", "structure": {"cell": {"a": 9.799}, "sites": [["K", "8c", 0.25, 0.25, 0.25], ["Ta", "4a", 0, 0, 0], ["Cl", "24e", 0.2454, 0, 0]], "relaxed_in": "r²SCAN+rVV10", "starting_structure": "a measured one from the Crystallography Open Database"}, "values": {"curie_temperature_K": null}, "ground_state": {"method": "r²SCAN+rVV10", "program": "dft", "energy_above_hull_meV_per_atom": 7, "magnetic_order": "ferromagnetic"}, "notes_on_the_results": {"notes": ["The fit is too poor for any of the figures below to be given as a value. Such a misfit comes from couplings of more than two spins, from orbitals that are filled differently in different orders, or from longer couplings than could be fitted.", "They are fitted to E = −Σ J e·e over pairs of unit vectors, so a positive J favours parallel spins. There is 1 coupling, out to 6.9 Å, which takes in those of longer bonds. The fit misses the energies by 22 meV per spin, where those energies span 67 meV per spin. The spins are Ta 1.0 μB, by the orders' net moments.", "The chief couplings in meV, each with the first atom's number of such neighbours: Ta–Ta +3.27 (12 at 6.93 Å).", "All of one atom's couplings add up to: Ta +39.2 meV.", "In the model this order is stable against every small turn, so no spiral, canting or other order lies lower.", "In a classical Monte Carlo (UppASD) it orders at 121 K, against 152 K in mean field. The Curie–Weiss temperature is +152 K.", "Magnons, by UppASD's linear spin-wave theory without anisotropy: their band is 105 meV wide, and the stiffness D of ħω = Dq² is 627 meV Å². That is an exchange stiffness A of 1.1 pJ/m.", "The remaining notes are on the crystal's structure and ground state.", "Its volume ends 6% smaller than in the measured structure from which it began, which is beyond the usual error.", "Another structure of this formula, one built by analogy with a form of K₂NbCl₆, in space group P4/mnc, lies 6 meV per atom below the crystal.", "A distortion to a lower symmetry strains the crystal by up to 1.4% and shifts atoms by up to 0.01 Å, which is averaged out in the structure that is given."]}, "run_times": {"this_property": ["r²SCAN+rVV10 single point, 2 runs (18 atoms, 36 k-points, spin-polarised): 27 to 33 s each on 4 vCPUs (AMD EPYC).", "r²SCAN+rVV10 single point, 6 runs (spin-polarised): from 7 s (18 atoms, 49 k-points) to 21 s (36 atoms, 24 k-points) on 16 vCPUs (AMD EPYC), summing to 82 s.", "UppASD, classical Heisenberg Monte Carlo temperature scan with the model's ground state and spin waves (1 spin and 6 couplings per cell, supercells of some thousands of spins): 23 s on 16 vCPUs (AMD EPYC).", "Together these used 32 vCPU-minutes."]}}